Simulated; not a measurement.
{"formula": "CaMg3Si4O12", "space_group": "C2", "property": "lattice thermal conductivity", "of": {"temperature_K": 600}, "method": {"name": "the phonons' Boltzmann equation with three-phonon, four-phonon and isotope scattering, and wave-like tunnelling between branches, on forces from r²SCAN", "program": "The DFT code, phono3py 4.13 and FourPhonon 1.3, with our own scripts for the force constants", "known_error": "In our test of r²SCAN near 300 K on 44 crystals that are bonded in three dimensions, it lay typically 13% above single crystals' measured values and 50% above polycrystals', and one in ten was off by a factor of 2."}, "notes": ["Ca and Mg are ordered here on sites with like surroundings, over which a real sample may mix them at random. The conductivity is the ordered model's. Scattering by disorder is left out, so the disordered alloy's may be several times lower, above all where it mixes unlike masses.", "The conductivity is a mean over directions, for the perfect lattice as it is at 0 K, whether or not that survives to this temperature.", "The force constants were fitted to the forces in 142 randomly displaced supercells, with Born charges found by perturbation theory with r²SCAN.", "The strongest bonds set the cubic forces' share, which says little of a loosely held atom.", "The carriers' medians are weighted by the heat that each mode carries, and that of the free path needn't be the product of the other two. These medians follow whichever modes still carry the heat, so more scattering can raise them.", "The carriers' speed along a direction is only its part that way, and the figures that name no direction are of the mean.", "Branches are counted from the lowest at each wavevector.", "The phonons' mesh has 350 wavevectors, and a listed mode's share of the heat is that of all its equivalent wavevectors together. The modes nearest Γ also stand for the longer waves that the mesh misses, so their shares, and those of the lowest frequencies, depend on the mesh.", "Tunnelling between branches is in the conductivity, and is left out of the shares of the heat and of the medians.", "An element's sites are numbered in the order in which the structure lists them.", "Wavevectors q are in the reciprocal axes of the conventional cell.", "The remaining notes are on the crystal's structure and ground state.", "The gap in r²SCAN is typically 20 to 30% too narrow, by our tests."], "values": {"conductivity_W_per_m_K": 3.5, "conductivity_by_axis_W_per_m_K": {"a": 2.8, "b": 2.4, "c": 4.9}, "principal_conductivities_W_per_m_K": [2.4, 2.8, 5.1], "isotopically_pure_conductivity_W_per_m_K": 3.5, "conductivity_in_100_nm_grains_W_per_m_K": 3.1, "conductivity_by_axis_within_one_100_nm_grain_W_per_m_K": {"a": 2.5, "b": 2.1, "c": 4.5}, "frequency_below_which_heat_is_carried_in_100_nm_grains_cm-1": {"50%": 108, "90%": 452}, "percent_of_heat_by_the_lowest_three_branches_in_100_nm_grains": 58, "lattice_thermal_diffusivity_mm2_per_s": 1.0, "isochoric_heat_capacity_MJ_per_m3_K": 3.33, "heat_carriers": {"median_free_path_nm": 7.5, "median_speed_km_per_s": 4.1, "median_lifetime_ps": 2.0, "percent_of_heat_capacity_that_carries_half_the_heat": 0.76}, "heat_carriers_along_the_best_direction": {"median_speed_km_per_s": 2.9, "median_lifetime_ps": 1.3, "percent_of_heat_capacity_that_carries_half_the_heat": 1.1}, "heat_carriers_along_the_worst_direction": {"median_speed_km_per_s": 3.0, "median_lifetime_ps": 2.7, "percent_of_heat_capacity_that_carries_half_the_heat": 0.21}, "frequency_below_which_heat_is_carried_cm-1": {"50%": 96, "90%": 395}, "percent_of_heat_by_frequency_cm-1": {"0 to 100": 52, "100 to 200": 25, "200 to 300": 9, "300 to 400": 4, "400 to 500": 3, "500 to 600": 2, "over 600": 4}, "percent_of_heat_by_branch": {"1": 18, "2": 25, "3": 22, "4": 3, "5": 3, "6": 4, "7 to 60": 26}, "modes_that_carry_the_most_heat": [{"branch": 3, "at": "q = (1/5, 0, 0)", "equivalent_wavevectors": 2, "frequency_cm-1": 59, "speed_km_per_s": 8.0, "lifetime_ps": 11, "percent_of_heat": 4.9}, {"branch": 2, "at": "q = (0, 0, 1/7)", "equivalent_wavevectors": 2, "frequency_cm-1": 48, "speed_km_per_s": 4.9, "lifetime_ps": 14, "percent_of_heat": 3.2}, {"branch": 3, "at": "q = (0, 1/5, 0)", "equivalent_wavevectors": 2, "frequency_cm-1": 53, "speed_km_per_s": 6.9, "lifetime_ps": 8.0, "percent_of_heat": 2.9}, {"branch": 2, "at": "q = (0, 1/5, 0)", "equivalent_wavevectors": 2, "frequency_cm-1": 39, "speed_km_per_s": 5.1, "lifetime_ps": 13, "percent_of_heat": 2.7}, {"branch": 1, "at": "q = (1/5, 1/5, 0)", "equivalent_wavevectors": 4, "frequency_cm-1": 43, "speed_km_per_s": 4.1, "lifetime_ps": 12, "percent_of_heat": 2.5}, {"branch": 3, "at": "q = (0, 0, 1/7)", "equivalent_wavevectors": 2, "frequency_cm-1": 87, "speed_km_per_s": 8.5, "lifetime_ps": 3.4, "percent_of_heat": 2.4}, {"branch": 3, "at": "q = (0, 1/5, 1/7)", "equivalent_wavevectors": 4, "frequency_cm-1": 101, "speed_km_per_s": 6.9, "lifetime_ps": 2.7, "percent_of_heat": 1.9}, {"branch": 2, "at": "q = (1/5, 0, −1/7)", "equivalent_wavevectors": 2, "frequency_cm-1": 52, "speed_km_per_s": 5.4, "lifetime_ps": 7.1, "percent_of_heat": 1.9}], "heat_capacity_weighted_anharmonic_linewidth_percent_of_frequency": 3.0, "cubic_forces_at_classical_thermal_displacements_percent_of_harmonic": 19, "four_phonon_percent_of_heat_carrying_phonons_scattering": 12, "tunnelling_percent_of_conductivity": 29}, "structure": {"cell": {"a": 9.721, "b": 8.889, "c": 5.247, "beta": 107.2}, "sites": [["Ca", "2a", 0, 0.0005, 0], ["Mg", "2a", 0, 0.6086, 0], ["Mg", "2b", 0, 0.447, 0.5], ["Mg", "2b", 0, 0.7966, 0.5], ["Si", "4c", 0.2068, 0.2908, 1.0033], ["Si", "4c", 0.2103, 0.1064, 0.5109], ["O", "4c", 0.1157, 0.6105, 0.3944], ["O", "4c", 0.1199, 0.7896, 0.8969], ["O", "4c", 0.1231, 0.4432, 0.8887], ["O", "4c", 0.1388, 0.9467, 0.4226], ["O", "4c", 0.1476, 0.2179, 0.2443], ["O", "4c", 0.1495, 0.1699, 0.7521]], "relaxed_in": "r²SCAN", "starting_structure": "a calculated one from the Materials Project"}, "ground_state": {"method": "r²SCAN", "program": "dft", "energy_above_hull_meV_per_atom": 16, "magnetic_order": "none"}, "notes_on_the_results": {"notes": ["The direction of the lowest principal value lies along b.", "The conductivity would be 11% higher without four-phonon scattering, and 1% lower in the relaxation-time approximation.", "Our own correction for the longest sound waves, which phono3py's mesh samples poorly, gives 11% of the conductivity.", "The grains' walls are taken to scatter every phonon. The conductivity in grains includes 1.0 W/(m K) of tunnelling, which was calculated again with the walls' scattering added to the modes' widths. The values by axis within one grain include tunnelling.", "Tunnelling isn't calculated again for the mean values without four-phonon scattering and with one isotope of each element, but is held at 1.00 W/(m K).", "By the fitted force constants, the lowest optical mode at Γ is 120 cm⁻¹, with 76% of its kinetic energy on O (42% on O6 and 28% on O5) and 23% on Si (12% on Si1 and 11% on Si2); and the lowest mode of the waves that double the cell, at the zone-boundary point q = (1, 0, 0), is 72 cm⁻¹, with 69% of its kinetic energy on O (31% on O6 and 22% on O5), 17% on Si and 10% on Mg. A mode can be low because its atoms are heavy, so these shares needn't show which atom is held most loosely.", "A separate calculation of its harmonic spectrum, by frozen waves, found no imaginary mode at its own wavevectors."]}, "run_times": {"this_property": ["Drawing of randomly displaced supercells: 4 s on 4 vCPUs (AMD EPYC).", "r²SCAN single point, 124 runs: from 5 s (60 atoms, 2×2×2 k-mesh) to 20 s (100 atoms, 2×2×2 k-mesh) on 16 vCPUs (AMD EPYC), summing to 21 min.", "r²SCAN single point, 22 runs: from 11 s (60 atoms, 4 k-points) to 21 s (100 atoms, 2 k-points) on 4 vCPUs (AMD EPYC), summing to 6.2 min.", "r²SCAN DFPT permittivity and Born charges with their ground state (20 atoms, 45 k-points, further k-points of its own for the field's response): 17 s on 16 vCPUs (AMD EPYC).", "phono3py and FourPhonon, phonon Boltzmann transport with three-phonon scattering and randomly sampled four-phonon processes, after a fit of force constants to given forces (20 atoms, 350 three-phonon q-points): 14 min on 16 vCPUs (Intel Xeon).", "Together these used 9.9 vCPU-hours."]}}